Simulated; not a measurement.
{"formula": "BaScBi3", "space_group": "Pbcm", "property": "relaxed structure and formation energy", "method": {"name": "r²SCAN+rVV10", "program": "dft"}, "notes": ["A learned potential took the relaxation's first steps, and DFT finished it. No distortion of lower symmetry was looked for, except any that an order of spins or orbitals brings, so the crystal may be unstable against one.", "The values with spin–orbit coupling rest on a further run, with no atom moved. All the others leave it out.", "The hull is built from a list of measured and predicted phases of these elements, in the same method. Most of those were relaxed by a learned potential and then loosely by DFT, which in a few left the potential's cell as it was.", "In our tests the cohesive energies of 22 transition metals missed by 0.4 eV per atom on average, and a compound carries its elements' errors in proportion.", "Without spin–orbit coupling, which lowers free atoms of Tl, Pb, Bi and Po, the cohesive energy is too high.", "The states at the Fermi level are averaged over about 0.1 eV.", "A label such as Bi1 counts that element's sites, in the structure's order.", "The formation energy is relative to bcc Ba, hcp Sc (ferromagnetic in r²SCAN+rVV10, unlike the real metal; the moments lower that metal by about 40 meV per Sc atom) and rhombohedral Bi.", "Our list of phases has no other structure of this formula, so none was compared."], "structure": {"cell": {"a": 15.179, "b": 6.386, "c": 6.937}, "sites": [["Ba", "4d", 0.1879, 0.0061, 0.25], ["Sc", "4c", 0.5865, 0.25, 0], ["Bi", "4c", 0.9964, 0.25, 0], ["Bi", "4d", 0.2913, 0.4967, 0.25], ["Bi", "4d", 0.4317, 0.1364, 0.25]], "relaxed_in": "r²SCAN+rVV10", "before_relaxation": {"source": "a calculated one from the Alexandria database", "space_group": "Pbcm", "cell": {"a": 15.4, "b": 6.434, "c": 7.037}, "sites": [["Ba", "4d", 0.1884, 0.0063, 0.25], ["Sc", "4c", 0.5873, 0.25, 0], ["Bi", "4c", 0.9977, 0.25, 0], ["Bi", "4d", 0.2917, 0.4973, 0.25], ["Bi", "4d", 0.4331, 0.1375, 0.25]]}}, "values": {"formation_energy_eV_per_atom": -0.742, "energy_above_hull_meV_per_atom": 93, "cohesive_energy_eV_per_atom": 3.56, "band_gap_eV": 0.0, "states_at_fermi_level_per_eV_per_atom": 0.51, "unenhanced_sommerfeld_coefficient_mJ_per_K2_per_mol_of_atoms": 1.21, "density_g_per_cm3": 7.99, "volume_Å3_per_atom": 33.62, "magnetic_order": "none", "formation_energy_with_spin_orbit_eV_per_atom": -0.745, "band_gap_with_spin_orbit_eV": 0.0, "states_at_fermi_level_with_spin_orbit_per_eV_per_atom": 0.55, "dimensions_of_bonding": 3, "is_polar": false, "nearest_neighbours_Å": {"Sc–Bi": 3.01, "Bi–Bi": 3.14, "Ba–Bi": 3.5}, "neighbours": {"Ba": "9 Bi at 3.50 to 3.81 Å", "Sc": "6 Bi (4 at 3.01 and 2 at 3.03 Å) and 2 Sc at 3.47 Å", "Bi1": "4 Bi (2 at 3.19 and 2 at 3.47 Å) and 4 Ba (2 at 3.68 and 2 at 3.73 Å)", "Bi2": "2 Sc at 3.01 Å, 1 Bi at 3.14 Å and 4 Ba (1 at 3.50, 1 at 3.61 and 2 at 3.81 Å)", "Bi3": "4 Sc (2 at 3.01 and 2 at 3.03 Å), 1 Bi at 3.14 Å and 1 Ba at 3.79 Å [4 more Bi at 3.76 to 3.81 Å]"}, "lowest_mixture_of_other_formulas": [{"formula": "BaBi2", "space_group": "P2_1/m", "share_of_atoms": 0.6, "formation_energy_eV_per_atom": -0.817, "structure_is_by_analogy": true}, {"formula": "ScBi", "space_group": "P6_3/mmc", "share_of_atoms": 0.4, "formation_energy_eV_per_atom": -0.864, "structure_is_from": "our own calculations"}], "energy_above_that_mixture_meV_per_atom": 93}, "notes_on_the_results": {"notes": ["No lower state came from starting with parallel or opposed spins."], "on_the_method": {"known_error": "On compounds with a large volume per atom in our tests, it missed measured formation enthalpies by 0.06 eV per atom and volumes by 1.7% on average. Its competing phases and elements may have used any of our builds. Put on one zero, their energies agreed within 0.13 meV per atom in nine of ten, but about one magnetic run in fifty ended in another state."}}, "run_times": {"relaxation_and_ground_state": ["The learned potential PET-MAD, first guess at the structure, which DFT may not use (20 atoms): 12 s on 4 vCPUs (AMD EPYC).", "r²SCAN+rVV10 single point, 11 runs: from 9 s (20 atoms, 18 k-points, spin-polarised) to 1.8 min (40 atoms, 32 k-points, spin-polarised, light settings) on 16 vCPUs, summing to 6.0 min.", "r²SCAN+rVV10 relaxation (20 atoms, 60 k-points, 6 steps): 31 s on 16 vCPUs (Intel Xeon).", "r²SCAN+rVV10 single point with band energies (20 atoms, 72 k-points, bands at 102 k-points): 54 s on 16 vCPUs (Intel Xeon).", "r²SCAN+rVV10 single point with density of states (20 atoms, 36 k-points, 288-point k-mesh for the density of states): 32 s on 16 vCPUs (Intel Xeon).", "r²SCAN+rVV10+SOC single point with density of states (20 atoms, 36 k-points, 288-point k-mesh for the density of states): 1.9 min on 16 vCPUs (Intel Xeon).", "Together these used 2.6 vCPU-hours."]}}